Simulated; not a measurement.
{"formula": "LaNiRhSb2", "space_group": "P4/nmm", "property": "band gap", "method": {"name": "HSE06, without phonons or spin–orbit coupling", "program": "dft", "known_error": "In our tests HSE06 closed several narrow gaps, of up to 0.3 eV, and an optical one of 0.75 eV. A zero can also be false where the real crystal has a lower symmetry."}, "notes": ["The run keeps the crystal's symmetry, so it could miss a gap that needs orbitals or charges to order.", "An atomic sphere holds only a third to three quarters of a 4d or 5d ion's spin.", "The remaining notes are on the crystal's structure and ground state.", "The magnetic orders were compared without spin–orbit coupling, which is strong on Rh, and can change which is lowest."], "caution": "The crystal's structure or ground state is in some doubt; see the notes after the results.", "structure": {"origin_choice": 2, "cell": {"a": 4.524, "c": 10.209}, "sites": [["La", "2c", 0.25, 0.25, 0.2466], ["Ni", "2c", 0.25, 0.25, 0.6162], ["Rh", "2a", 0.75, 0.25, 0], ["Sb", "2b", 0.75, 0.25, 0.5], ["Sb", "2c", 0.25, 0.25, 0.8622]], "relaxed_in": "r²SCAN", "starting_structure": "a calculated one from the Open Quantum Materials Database"}, "values": {"band_gap_eV": 0.0, "sizes_of_the_largest_moments_within_atomic_spheres_μB": {"Rh": 0.49}}, "ground_state": {"method": "r²SCAN", "program": "dft", "energy_above_hull_meV_per_atom": 0, "band_gap_eV": 0.0, "band_gap_with_spin_orbit_eV": 0.0, "magnetic_order": "antiferromagnetic", "kind_of_order_is_decided_in_this_method": false}, "notes_on_the_results": {"notes": ["The remaining notes are on the crystal's structure and ground state.", "The magnetic order is undecided, since the lowest states are too close to rank with confidence. DFT often gives a metal weak moments that the real one lacks, so this one's may not be real."]}, "run_times": {"this_property": ["HSE06 single point with band energies (20 atoms, 36 k-points, bands at 7 k-points, spin-polarised): 62 s on 32 vCPUs (AMD EPYC).", "HSE06 single point (20 atoms, 36 k-points, spin-polarised): 53 s on 16 vCPUs (AMD EPYC).", "Together these used 47 vCPU-minutes."]}}